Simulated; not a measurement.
{"formula": "Li3SrMnN3", "space_group": "R-3", "property": "band gap", "method": {"name": "HSE06, without phonons or spin–orbit coupling", "program": "dft", "known_error": "In our tests on 44 magnetic insulators of 3d metals, HSE06 missed the measured gap, mostly an edge of absorption, by 0.7 eV on average, and was usually too wide."}, "notes": ["Excitations within a partly filled d shell can absorb light far below this gap.", "Coordinates of k are in the reciprocal axes of the conventional cell.", "The remaining notes are on the crystal's structure and ground state.", "r²SCAN can choose the wrong magnetic order, or give one to a crystal that really has none."], "structure": {"cell": {"a": 5.822, "c": 18.981}, "sites": [["Li", "18f", 0.0256, 0.3933, 0.3691], ["Sr", "6c", 0, 0, 0.1625], ["Mn", "6c", 0, 0, 0.4335], ["N", "18f", 0.0052, 0.2945, 0.5903]], "relaxed_in": "r²SCAN", "starting_structure": "a measured one from the Crystallography Open Database"}, "values": {"band_gap_eV": 2.67, "gap_type": "direct", "valence_top_at": "zone-boundary point k = (0.5, 0, 0.5)", "conduction_bottom_at": "zone-boundary point k = (0.5, 0, 0.5)", "least_direct_gap_eV": 2.67}, "measured": ["Measured: band gap 1.11 eV (powder, diffuse reflectance)."], "ground_state": {"method": "r²SCAN", "program": "dft", "energy_above_hull_meV_per_atom": 0, "band_gap_eV": 1.39, "magnetic_order": "antiferromagnetic"}, "run_times": {"this_property": ["HSE06 single point with band energies (16 atoms, 50 k-points, bands at 2 k-points, spin-polarised): 41 s on 16 vCPUs (AMD EPYC)."]}}